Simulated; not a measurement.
{"formula": "Sc3GaS6", "space_group": "Cmc2_1", "property": "spontaneous polarisation and its reversal", "method": {"name": "r²SCAN, by the Berry phase along a path from a relaxed non-polar structure, at 0 K", "program": "The DFT code, with our own scripts for that structure, the path, the branch and the barrier", "known_error": "In our tests on 22 ferroelectric phases, the polarisation at 0 K was typically 28% from the one measured at finite temperature and usually too high, by half or more in all five with barriers under 5 meV per atom. At worst it was 6.6 times the measured one in SrBi₂Ta₂O₉ and 3.5 times in Sn₂P₂S₆, or 1.9 and 2.3 times other published values, which we took up only after seeing those misses. No measurement tests the barrier or the field."}, "notes": ["The polarisation by this route is the change from the reference, a non-polar structure halfway to the reversed crystal, on the one branch that the Berry phase follows over 7 points of a path from there to the crystal, which are interpolated and not relaxed. It is the charge that this route carries, and one that moves other atoms, or turns whole molecules, can give another size or the opposite sign.", "The reference was relaxed with its symmetry held, and is given with its own axes, origin and order of sites.", "The shifts of the crystal's sites run from the reference to the crystal, and are measured from the mean of the S atoms.", "The ideal field comes from the path's steepest slope of the energy against the polarisation, with the whole crystal turning over at once. Real crystals switch at far lower fields, by moving the walls between domains, if they don't break down first.", "Of six far references that were found, DFT was given only the two that a learned potential, PET-OMat, chose after relaxing each itself. No value here is the potential's.", "References were sought only in the crystal's primitive cell. An antipolar order that needs a larger cell wasn't tried, and could lie far lower, even below the crystal.", "Beside a near reference, a far one is taken for the top of the polar well only where a firm path with a low barrier leads to it.", "The remaining notes are on the crystal's structure and ground state.", "The gap in r²SCAN is typically 20 to 30% too narrow, by our tests."], "caution": "Some of these results are doubtful; see the notes after them.", "structure": {"cell": {"a": 10.172, "b": 12.707, "c": 6.168}, "sites": [["Sc", "4a", 0, 0.0947, 0], ["Sc", "8b", 0.185, 0.4024, 0.0979], ["Ga", "4a", 0, 0.2957, 0.6268], ["S", "4a", 0, 0.2833, 0.2634], ["S", "4a", 0, 0.4599, 0.7831], ["S", "8b", 0.1636, 0.0345, 0.2971], ["S", "8b", 0.1691, 0.2259, 0.819]], "relaxed_in": "r²SCAN", "starting_structure": "a calculated one from the Alexandria database"}, "values": {"spontaneous_polarisation_μC_per_cm2": null, "switching_barrier_upper_bound_meV_per_atom": 152, "polar_well_depth_upper_bound_meV_per_atom": 123, "ideal_switching_field_upper_bound_MV_per_cm": 272, "polarisation_by_this_route_μC_per_cm2": 13.6, "its_components_along_the_axes_μC_per_cm2": {"c": -13.6}, "quanta_between_branches_μC_per_cm2": {"c": 24.8}, "shifts_along_the_polarisation_Å": {"Sc1": -0.08, "Sc2": 0.64, "Ga": -0.5, "S1": -0.09, "S2": -1.32, "S3": 0.7, "S4": 0.01}, "reference_band_gap_eV": 1.08, "reference_energy_above_the_crystal_meV_per_atom": 123, "reference_structure": {"space_group": "C2/c", "cell": {"a": 9.848, "b": 12.252, "c": 6.768, "beta": 93.03}, "sites": [["Sc", "4e", 0, 0.0606, 0.25], ["Sc", "8f", 0.1358, 0.3934, 0.5595], ["Ga", "4c", 0.25, 0.25, 0], ["S", "4e", 0, 0.4655, 0.25], ["S", "4e", 0, 0.7371, 0.25], ["S", "8f", 0.164, 0.2302, 0.298], ["S", "8f", 0.1746, 0.0391, 0.9768]]}}, "ground_state": {"method": "r²SCAN", "program": "dft", "energy_above_hull_meV_per_atom": 75, "magnetic_order": "none"}, "notes_on_the_results": {"notes": ["The polarisation is given as this route's and not as the crystal's, since the route carries so little charge for its barrier that a field is unlikely to drive it.", "The path has a hump, 54% of the way from the crystal to the reference. It may be far smaller or absent on a better path, and another route could be easier. Without the hump, the barrier would be the reference's own height.", "The path has a gap at every point that was calculated.", "Another reference, in space group C2/c, lies 281 meV per atom above the crystal. It gives no polarisation, since it has no gap, or one under 0.15 eV, in r²SCAN (whose gaps are usually too narrow).", "The search went on to far references, which take a large shear, or a shift of over 1.2 Å for some atom or 0.56 Å as a root mean square. Their paths' values are printed only for comparison, since a real crystal may well not switch by so long a route.", "A far one, in space group P-1, lies 107 meV per atom above the crystal. Its unrelaxed path's barrier is 295 meV per atom, and it carries 23.6 μC/cm².", "A far one, in space group P2_1/m, lies 262 meV per atom above the crystal. It gives no polarisation, since it has no gap, or one under 0.15 eV, in r²SCAN (whose gaps are usually too narrow)."]}, "run_times": {"this_property": ["r²SCAN relaxation, 9 runs (20 atoms): from 5 s (24 k-points, 2 steps) to 34 s (90 k-points, 4 steps) on 16 vCPUs, summing to 2.8 min.", "r²SCAN single point, 4 runs (20 atoms): from 7 s to 35 s (both of those: 96 k-points) on 16 vCPUs, summing to 1.7 min.", "r²SCAN single point with band energies, 8 runs (20 atoms): from 10 s (24 k-points, bands at 51 k-points) to 85 s (120 k-points, bands at 20 k-points) on 16 vCPUs, summing to 3.2 min.", "r²SCAN single point with Berry-phase polarisation, 15 runs (20 atoms): from 6 s (80 k-points) to 33 s (96 k-points) on 16 vCPUs, summing to 4.4 min.", "r²SCAN single point with Berry-phase polarisation, 2 runs (20 atoms): 28 s (80 k-points) and 46 s (96 k-points) on 4 vCPUs (Intel Xeon).", "The learned potential PET-OMat, screening of polarisation-switching paths (20 atoms, 6 paths): 37 s on 4 vCPUs (AMD EPYC).", "Together these used 3.4 vCPU-hours."]}}